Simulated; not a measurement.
{"formula": "Ba4AuGa", "space_group": "C2/c", "property": "magnetic ground state among collinear orders", "method": {"name": "r²SCAN", "program": "dft", "known_error": "On metals with no moment on V to Ni or in an f shell in our tests, it told rightly whether a magnet has a net moment or is an antiferromagnet in 4 of 7, gave moments to 7 of 18 that have no magnetic order, and made weak magnets' moments several times too large. Its competing phases and elements may have used any of our builds. Put on one zero, their energies agreed within 0.13 meV per atom in nine of ten, but about one magnetic run in fifty ended in another state."}, "notes": ["The moments are spins alone, and a site's is that within a sphere whose radius is about 0.4 of its atom's shortest bond.", "The values with spin–orbit coupling rest on a further run, with no atom moved and the spins started along c. All the others leave it out.", "r²SCAN can give a metal moments that are too large, or that the real one lacks, and can choose the wrong order."], "caution": "Some of these results are doubtful; see the notes after them.", "structure": {"cell": {"a": 10.691, "b": 15.518, "c": 7.854, "beta": 126.62}, "sites": [["Ba", "8f", 0.1245, 0.1839, 0.0928], ["Ba", "8f", 0.2013, 0.4469, 0.267], ["Au", "4e", 0, -0.0007, 0.25], ["Ga", "4e", 0, 0.6334, 0.25]], "relaxed_in": "r²SCAN", "starting_structure": "a calculated one from the Alexandria database"}, "values": {"magnetic_order": "ferromagnetic", "kind_of_order_is_decided_in_this_method": false, "net_moment_μB_per_formula_unit": 0.1, "magnetisation_T": 0.005, "site_moments_μB": {"Au": -0.05, "Ga": 0.04}, "spin_polarisation_at_fermi_level_percent": -1, "with_spin_orbit": {"net_spin_moment_μB_per_formula_unit": 0.23}, "without_it_on_the_same_k_points": {"net_spin_moment_μB_per_formula_unit": 0.0}, "list_of_orders": [{"order": "parallel spins", "energy_meV_per_magnetic_atom": 0}, {"order": "no moments", "energy_meV_per_magnetic_atom": 47}]}, "ground_state": {"method": "r²SCAN", "program": "dft", "energy_above_hull_meV_per_atom": 52}, "notes_on_the_results": {"notes": ["By their coarse meshes of k-points, the list's energies can be several meV off.", "The polarisation is averaged over about 0.1 eV, and is negative since it favours the minority spin.", "Another structure of this formula, one from Alexandria in space group P4/mmm, lies 27 meV per atom below the crystal.", "The magnetic order is undecided, since no order with opposed spins was tried. The values are for parallel spins.", "This is the lowest state found from two collinear starts. The list's distances and energies, per Au, are from rougher runs with fewer k-points, on the structure relaxed from parallel spins. With the two compared states relaxed and with the full k-points, the best other state lies 36 meV per Au higher.", "Its states at the Fermi level have no value with spin–orbit coupling, since the ground state and the further runs with it and without it don't all have the same net moment, which may or may not be the coupling's doing."]}}